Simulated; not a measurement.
{"formula": "Ti4Au3Sn2", "space_group": "C2/m", "property": "Mössbauer parameters", "of": {"nucleus": "197Au"}, "method": {"name": "r²SCAN", "program": "dft", "known_error": "Those of linear gold(I) were 11 to 38% too small, and those of square-planar gold(III) up to 1.9 mm/s off, most of all where the measured one is near zero. These runs use the DFT code's usual PAW data, as the ground state did."}, "notes": ["The hyperfine field rests on the calculated magnetic order, leaves out its orbital and dipolar parts, which can be as large, and isn't given as a value. It has hardly been tested at this nucleus, and may be several times off.", "Spin–orbit coupling is left out, which can move the gradients at and beside Au and Sn. In our tests it moved some heavy elements' by next to nothing, and Bi's in Bi₂Se₃ by over half.", "The gradients are those of the magnetic state, whose order, uneven filling of the orbitals or slight distortion can give a site a gradient or an asymmetry that the structure's symmetry forbids.", "Where the asymmetry is near 1, the signs and Vzz's axis say little.", "The line was fitted to shifts from −1.47 to +2.45 mm/s, so one outside that range may be further off.", "The remaining notes are on the crystal's structure and ground state.", "r²SCAN can give a metal moments that are too large, or that the real one lacks, and can choose the wrong order."], "values": {"sites": {"Au1": {"isomer_shift_mm_per_s": null, "quadrupole_splitting_mm_per_s": -3.19, "Vzz_1e21_V_per_m2": -30.0, "asymmetry": 0.12, "Vzz_axis": "at 87° to its shortest bond (to Sn)", "contact_hyperfine_field_T": null}, "Au2": {"isomer_shift_mm_per_s": null, "quadrupole_splitting_mm_per_s": 0.81, "Vzz_1e21_V_per_m2": 6.67, "asymmetry": 0.95, "Vzz_axis": "at 72° to its shortest bond (to Au)", "contact_hyperfine_field_T": null}}}, "structure": {"cell": {"a": 9.275, "b": 4.095, "c": 9.024, "beta": 109.33}, "sites": [["Ti", "4i", 0.0059, 0, 0.3389], ["Ti", "4i", 0.3349, 0, 0.112], ["Au", "2a", 0, 0, 0], ["Au", "4i", 0.3377, 0, 0.4336], ["Sn", "4i", 0.334, 0, 0.7794]], "relaxed_in": "r²SCAN", "starting_structure": "a calculated one from the Alexandria database"}, "ground_state": {"method": "r²SCAN", "program": "dft", "energy_above_hull_meV_per_atom": 48, "magnetic_order": "antiferromagnetic"}, "notes_on_the_results": {"notes": ["The parameters are for atoms at rest. Velocities are for the γ ray of 77.3 keV. The splitting has the sign of eQVzz, for the ground level's tabulated quadrupole moment Q of +547 mb (Stone, IAEA, INDC(NDS)-0833, 2021). A site's number counts its element's sites in the structure's order.", "At Au1 the isomer shift comes out as +3.69 mm/s.", "At Au1 the calculation gives a contact hyperfine field of zero.", "At Au2 the isomer shift comes out as +3.59 mm/s.", "At Au2 the calculation gives a contact hyperfine field of size 60.5 T.", "By Löwdin's projections in the DFT code, Au1's d orbitals hold 9.57 electrons, and dxy + dx²−y² − (dxz + dyz)/2 − dz² is +0.02, with z along the axis of Vzz; Au2's d orbitals hold 9.60 electrons, and dxy + dx²−y² − (dxz + dyz)/2 − dz² is −0.02, with z along the axis of Vzz. These counts move charge from anions to cations, so they compare only between sites with like neighbours, and to about 0.03 electron. A positive imbalance makes Vzz more positive, but uneven p orbitals, which aren't counted, often outweigh it.", "The isomer shift is against a source in Pt, from the density at the nucleus by a straight line that is fitted to the measured shifts of 12 sites. It misses those by nearly a fifth of their range, so the shift isn't given as a value."]}, "run_times": {"this_property": ["r²SCAN single point with electric field gradients (18 atoms, 648 k-points, spin-polarised): 2.8 min on 16 vCPUs (Intel Xeon).", "r²SCAN single point with electric field gradients on a coarser k-mesh as a check (18 atoms, 288 k-points, spin-polarised): 2.0 min on 16 vCPUs (Intel Xeon).", "r²SCAN single point (18 atoms, 288 k-points, spin-polarised): 77 s on 16 vCPUs (AMD EPYC).", "Together these used 97 vCPU-minutes."]}}